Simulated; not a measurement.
{"material": "amorphous SiO₂/largely crystalline HfO₂ with an oxide layer of 75% Ca and 25% La", "family": "dipole layers between amorphous silica and largely crystalline hafnia", "design": {"dopant": "La", "codopant": "Ca", "share": 75}, "added_cations_1e14_per_cm2": {"Ca": 5.44, "La": 1.81}, "method": "Learned potentials made this structure. NEP89 quenched the two films, and PET-MAD relaxed them, and then, with every mass set to 25 u, melted the middle of the stack at 5000 K, held it at 3200 K for 4.5 ps, cooled it to 1400 K in 9 ps and then to 100 K, and relaxed it. r²SCAN at 500 eV (PAW, Γ point, dipole correction) then relaxed it for up to 12 steps, towards 0.12 eV/Å. Atoms tagged 0 stayed where the potentials put them, and those tagged 2 moved as one body. The undoped stacks' and crystalline oxides' values were calculated beforehand in the DFT code, with the same PAW files. A threshold shift is the vacuum step of a blank, which is the same stack with a layer of HfO₂, less this stack's.", "check_against_measurements": "This method missed its check: for six elements, differences between mean shifts were 0.32 V off, where 0.25 was allowed and predicting no change gives 0.44. That supports a large change's direction, and not its size. The other quantities are unchecked. No measured shift was compared for Ca.", "limits": "There is no silicon channel, gate metal or fixed charge, and the layer was put at the interface by hand. The potentials have no explicit long-range electrostatics. PET-MAD's energies favour large dipoles more than r²SCAN's do, so it probably exaggerates differences between layers. The slab's free faces can set its gap. The melt's height is fixed by an assumed volume for each oxide, which the added thickness mostly repeats.", "note": "This is one small glass. Its step scatters from glass to glass by 0.6 to 1.2 V, depending on the layer, so only the mean of many is a prediction. A state's shares are as the DFT code divides it among the atoms, and another division would give other shares.", "zero_of_the_shifts": "The blank only adds HfO₂ to HfO₂, which should shift nothing, yet its vacuum step lies 0.26 ± 0.05 V from that of the stack with no layer, for an unknown cause. So the zero of these shifts is unsure by about that much, and those from the blank were mostly more negative than the measured ones.", "threshold_shift_of_all_cells_V": {"mean": -0.811, "standard_error": 0.077, "cells": 128, "mean_from_the_stack_with_no_layer": -0.547}, "r2SCAN": {"vacuum_step_hafnia_less_silica_eV": -1.277, "slab_gap_eV": 4.195, "highest_filled_state_shares": {"Si": 0.01, "O": 0.93, "Hf": 0.03, "La": 0.02, "Ca": 0.01}, "lowest_empty_state_shares": {"Si": 0.0, "O": 0.4, "Hf": 0.6, "La": 0.0, "Ca": 0.0}, "threshold_shift_V": -0.815, "largest_force_left_eV_per_angstrom": 0.089, "dopants": {"Ca": {"effective_coordination_number": 4.75, "oxygen_bond_angstrom": 2.318, "share_of_its_oxygens_on_Si": 0.52, "share_of_its_oxygens_on_Hf": 0.64}, "La": {"effective_coordination_number": 5.5, "oxygen_bond_angstrom": 2.426, "share_of_its_oxygens_on_Si": 0.31, "share_of_its_oxygens_on_Hf": 0.69}}, "Si_O_Si_bridges": 42, "oxygens_on_one_Si": 12, "O_O_bonds": 0}, "structure_from_the_learned_potentials": {"cell_angstrom": [10.5, 10.5, 29.0], "elements": "Si O Si Si Si O O O O Si O O Si O O O O O Si O O Si O O Si Si O Si O Si O O O O Si O O Si O Si O O O Si Si O Si Si Si O Si O O O Si O O O O O O O O Si O O O O O Si O O O Hf Hf Hf Hf Hf Hf O Hf O Hf O O O O O Hf Hf O O O O Hf O O O Hf O O O O O Hf O O O O Hf Hf Hf Hf O O O O O O O O Hf O Hf O O O Hf O O O O Hf O O O O Hf O Hf O O Hf O La O O O O O Ca Ca O Ca Ca La Ca O O Ca O", "tags": "11110110001110111110001100100110001001000111100100111100011001000011011112122121111121212221122221111212121121221211221111211221112211222222122211111111111111111", "positions_angstrom": [[0.738, 7.4, 14.507], [9.538, 9.783, 12.058], [5.712, 7.099, 13.086], [2.355, 7.371, 9.59], [8.864, 7.868, 6.469], [10.159, 2.332, 12.166], [1.663, 6.183, 10.437], [5.533, 2.681, 6.807], [7.373, 4.471, 6.167], [2.384, 2.802, 9.022], [3.268, 9.583, 12.955], [9.122, 3.723, 10.248], [5.532, 4.473, 11.843], [10.433, 10.126, 8.698], [4.616, 9.934, 10.564], [8.754, 0.936, 9.967], [9.829, 7.236, 10.521], [3.144, 1.576, 9.78], [8.447, 7.514, 9.597], [9.747, 3.645, 5.518], [7.304, 3.575, 8.611], [9.928, 2.061, 5.898], [6.42, 5.738, 12.47], [0.9, 7.156, 12.847], [4.35, 5.27, 8.927], [6.373, 3.944, 7.317], [2.518, 8.583, 10.654], [0.784, 9.171, 7.685], [3.167, 4.187, 8.807], [0.032, 2.28, 13.798], [1.624, 1.993, 13.67], [6.188, 0.344, 5.788], [8.029, 0.079, 7.633], [1.421, 7.861, 8.371], [10.455, 3.484, 11.079], [2.064, 2.247, 7.559], [4.922, 0.519, 8.14], [6.183, 1.717, 11.997], [10.311, 8.581, 6.548], [8.949, 4.845, 6.299], [3.718, 6.763, 9.006], [0.005, 4.931, 11.912], [6.781, 8.16, 13.534], [8.438, 4.59, 9.124], [4.57, 0.794, 9.704], [1.906, 10.106, 7.002], [2.13, 1.106, 6.426], [8.417, 10.233, 11.035], [5.07, 1.144, 6.64], [5.334, 5.141, 7.658], [3.83, 8.961, 11.595], [4.702, 7.636, 11.904], [5.608, 1.748, 10.464], [7.827, 5.995, 9.693], [7.746, 10.481, 6.028], [3.649, 1.097, 5.842], [9.071, 6.394, 5.794], [5.155, 4.89, 10.302], [6.704, 3.296, 12.048], [9.815, 1.931, 7.527], [0.899, 1.515, 5.427], [5.298, 1.404, 13.286], [9.45, 4.824, 7.856], [9.256, 0.728, 8.466], [8.181, 7.773, 7.954], [7.981, 8.925, 5.588], [1.89, 0.577, 16.399], [7.313, 0.511, 11.988], [8.751, 1.072, 5.31], [0.438, 6.442, 11.448], [7.841, 8.876, 10.256], [1.134, 3.126, 10.034], [0.127, 6.067, 17.86], [7.031, 9.164, 23.26], [5.598, 5.814, 16.08], [8.781, 6.58, 22.162], [5.278, 1.328, 22.159], [3.427, 4.934, 19.64], [5.278, 6.577, 22.163], [5.31, 1.212, 20.057], [5.513, 2.611, 17.928], [5.381, 9.264, 19.486], [0.066, 10.261, 16.105], [3.53, 6.085, 17.95], [1.777, 10.458, 23.63], [5.097, 7.866, 16.574], [0.034, 5.171, 21.682], [1.894, 3.74, 19.407], [0.03, 9.166, 23.261], [1.778, 6.578, 22.166], [0.026, 10.42, 21.677], [0.436, 8.736, 17.553], [1.832, 0.88, 19.81], [3.527, 10.415, 21.675], [0.03, 3.914, 23.263], [7.03, 2.441, 21.871], [1.777, 2.764, 23.687], [8.719, 1.084, 20.041], [7.121, 5.078, 19.554], [5.145, 3.897, 19.39], [8.274, 9.022, 18.936], [8.781, 8.015, 23.688], [8.776, 6.25, 19.925], [5.278, 10.456, 23.632], [7.067, 10.387, 19.551], [0.03, 7.696, 21.871], [8.835, 3.753, 19.952], [5.118, 3.781, 16.306], [8.777, 10.457, 23.636], [3.653, 0.088, 19.5], [8.78, 1.328, 22.161], [3.53, 9.164, 23.26], [0.018, 4.879, 19.526], [1.779, 8.018, 23.69], [7.312, 3.738, 17.979], [9.927, 6.592, 14.937], [7.031, 10.414, 21.676], [3.528, 7.69, 21.874], [5.215, 6.339, 20.115], [1.738, 6.38, 19.919], [2.21, 3.339, 16.349], [4.909, 7.624, 18.522], [0.029, 2.448, 21.868], [1.678, 2.081, 17.732], [7.376, 5.795, 15.498], [7.03, 7.691, 21.872], [8.776, 5.206, 23.633], [1.744, 7.276, 17.869], [7.021, 1.194, 17.94], [10.392, 3.482, 17.915], [5.279, 2.764, 23.685], [3.526, 5.163, 21.68], [8.774, 2.378, 18.459], [3.051, 8.73, 18.61], [7.027, 5.165, 21.677], [3.528, 2.441, 21.872], [5.277, 5.206, 23.635], [3.528, 3.913, 23.263], [8.781, 2.765, 23.689], [1.776, 1.33, 22.157], [4.77, 6.579, 14.342], [5.28, 8.015, 23.686], [7.03, 3.912, 23.261], [1.779, 5.207, 23.642], [3.678, 2.674, 14.434], [3.776, 1.501, 18.001], [9.907, 0.917, 14.458], [4.258, 4.099, 12.724], [1.894, 6.944, 15.656], [10.187, 1.012, 17.705], [8.481, 5.186, 13.7], [0.515, 4.704, 16.04], [6.538, 6.336, 17.995], [8.031, 9.884, 13.942], [3.618, 8.567, 14.994], [8.621, 7.467, 17.126], [10.368, 9.958, 19.474], [9.921, 3.588, 14.484], [8.759, 9.345, 15.958], [1.106, 10.294, 12.664], [0.881, 9.011, 14.593]]}, "structure_after_r2SCAN": {"cell_angstrom": [10.5, 10.5, 29.0], "elements": "Si O Si Si Si O O O O Si O O Si O O O O O Si O O Si O O Si Si O Si O Si O O O O Si O O Si O Si O O O Si Si O Si Si Si O Si O O O Si O O O O O O O O Si O O O O O Si O O O Hf Hf Hf Hf Hf Hf O Hf O Hf O O O O O Hf Hf O O O O Hf O O O Hf O O O O O Hf O O O O Hf Hf Hf Hf O O O O O O O O Hf O Hf O O O Hf O O O O Hf O O O O Hf O Hf O O Hf O La O O O O O Ca Ca O Ca Ca La Ca O O Ca O", "tags": "11110110001110111110001100100110001001000111100100111100011001000011011112122121111121212221122221111212121121221211221111211221112211222222122211111111111111111", "positions_angstrom": [[0.707, 7.565, 14.381], [9.489, 9.823, 12.054], [5.673, 7.197, 12.999], [2.372, 7.396, 9.573], [8.864, 7.868, 6.469], [10.111, 2.381, 12.1], [1.678, 6.22, 10.421], [5.533, 2.681, 6.807], [7.373, 4.471, 6.167], [2.384, 2.802, 9.022], [3.243, 9.696, 12.849], [9.113, 3.786, 10.24], [5.546, 4.544, 11.822], [10.433, 10.126, 8.698], [4.674, 9.976, 10.531], [8.76, 0.964, 9.956], [9.814, 7.254, 10.481], [3.122, 1.566, 9.784], [8.421, 7.533, 9.587], [9.747, 3.645, 5.518], [7.304, 3.575, 8.611], [9.928, 2.061, 5.898], [6.41, 5.836, 12.415], [0.918, 7.254, 12.756], [4.35, 5.27, 8.927], [6.373, 3.944, 7.317], [2.527, 8.663, 10.566], [0.784, 9.171, 7.685], [3.167, 4.187, 8.807], [-0.01, 2.392, 13.72], [1.579, 2.106, 13.576], [6.188, 0.344, 5.788], [8.029, 0.079, 7.633], [1.421, 7.861, 8.371], [10.452, 3.539, 11.042], [2.064, 2.247, 7.559], [4.922, 0.519, 8.14], [6.183, 1.804, 11.972], [10.311, 8.581, 6.548], [8.949, 4.845, 6.299], [3.718, 6.763, 9.006], [0.035, 4.977, 11.88], [6.699, 8.311, 13.416], [8.414, 4.622, 9.11], [4.577, 0.838, 9.694], [1.906, 10.106, 7.002], [2.13, 1.106, 6.426], [8.385, 10.26, 11.011], [5.07, 1.144, 6.64], [5.334, 5.141, 7.658], [3.822, 9.029, 11.522], [4.647, 7.676, 11.813], [5.561, 1.848, 10.455], [7.79, 6.018, 9.681], [7.746, 10.481, 6.028], [3.649, 1.097, 5.842], [9.071, 6.394, 5.794], [5.176, 4.911, 10.279], [6.723, 3.375, 12.025], [9.815, 1.931, 7.527], [0.899, 1.515, 5.427], [5.351, 1.485, 13.298], [9.45, 4.824, 7.856], [9.256, 0.728, 8.466], [8.181, 7.773, 7.954], [7.981, 8.925, 5.588], [1.875, 0.76, 16.215], [7.272, 0.574, 11.908], [8.751, 1.072, 5.31], [0.44, 6.489, 11.402], [7.819, 8.9, 10.234], [1.124, 3.143, 10.009], [0.126, 6.243, 17.685], [7.017, 9.396, 23.055], [5.577, 5.951, 15.953], [8.767, 6.812, 21.956], [5.264, 1.561, 21.954], [3.431, 5.162, 19.445], [5.264, 6.81, 21.958], [5.301, 1.449, 19.837], [5.507, 2.784, 17.798], [5.364, 9.498, 19.28], [0.042, 10.413, 15.971], [3.541, 6.299, 17.741], [1.763, 10.691, 23.425], [5.155, 8.084, 16.389], [0.02, 5.404, 21.477], [1.899, 3.965, 19.229], [0.016, 9.399, 23.056], [1.764, 6.811, 21.961], [0.012, 10.653, 21.472], [0.424, 8.915, 17.414], [1.82, 1.095, 19.598], [3.513, 10.648, 21.47], [0.016, 4.147, 23.058], [7.016, 2.674, 21.666], [1.763, 2.997, 23.482], [8.706, 1.297, 19.845], [7.107, 5.276, 19.372], [5.13, 4.113, 19.221], [8.26, 9.221, 18.771], [8.767, 8.248, 23.483], [8.754, 6.46, 19.709], [5.264, 10.689, 23.427], [7.061, 10.592, 19.351], [0.016, 7.929, 21.666], [8.831, 3.957, 19.763], [5.086, 3.929, 16.177], [8.763, 10.69, 23.431], [3.642, 0.292, 19.296], [8.766, 1.561, 21.956], [3.516, 9.397, 23.054], [0.017, 5.065, 19.341], [1.765, 8.251, 23.485], [7.29, 3.928, 17.817], [9.892, 6.759, 14.801], [7.017, 10.647, 21.47], [3.514, 7.923, 21.669], [5.193, 6.576, 19.915], [1.74, 6.606, 19.728], [2.205, 3.526, 16.202], [4.906, 7.853, 18.316], [0.015, 2.681, 21.663], [1.651, 2.248, 17.564], [7.34, 5.901, 15.347], [7.016, 7.924, 21.667], [8.762, 5.439, 23.428], [1.734, 7.467, 17.711], [7.023, 1.379, 17.736], [10.398, 3.664, 17.739], [5.265, 2.997, 23.48], [3.512, 5.396, 21.474], [8.764, 2.581, 18.268], [3.05, 8.944, 18.406], [7.013, 5.398, 21.472], [3.514, 2.674, 21.667], [5.263, 5.438, 23.43], [3.514, 4.146, 23.058], [8.767, 2.998, 23.484], [1.762, 1.563, 21.952], [4.719, 6.697, 14.244], [5.266, 8.248, 23.481], [7.016, 4.145, 23.056], [1.765, 5.44, 23.437], [3.644, 2.747, 14.386], [3.76, 1.69, 17.794], [9.83, 1.059, 14.377], [4.274, 4.174, 12.7], [1.865, 7.118, 15.521], [10.174, 1.19, 17.54], [8.461, 5.29, 13.584], [0.545, 4.898, 15.87], [6.518, 6.516, 17.821], [7.905, 10.054, 13.904], [3.601, 8.709, 14.864], [8.608, 7.608, 16.991], [10.344, 10.15, 19.305], [9.911, 3.721, 14.39], [8.746, 9.486, 15.834], [1.071, 10.436, 12.529], [0.855, 9.173, 14.452]]}, "run_times": ["melt and quench of 2 cells with the learned potential PET-MAD, 64 runs (161 atoms): 1,942 to 5,912 s each on 4 vCPUs (AMD EPYC, Intel Xeon).", "r²SCAN relaxation, 128 runs (161 atoms): 113 to 760 s each on 16 vCPUs (AMD EPYC, Intel Xeon).", "HSE06 single point, 4 runs (161 atoms): 579 to 783 s each on 16 vCPUs (AMD EPYC, Intel Xeon)."]}